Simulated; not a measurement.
{"layers_of": "SiF", "formula": "SiF", "series": "Only the coverage changes.", "face": "C49-TiSi₂(021)", "about": "Part of a network of reactions for the thermal atomic layer deposition of TiSi2 on itself. The slab was cut from the crystal at rev-vdW-DF2's lattice (a = 3.537, b = 13.585, c = 3.572 Å), and is 8.6 Å thick, with its lowest 56% of atoms held and Si outermost. In rev-vdW-DF2 it had the lowest surface energy, by only 0.1%, of 34 endings of 9 low-index faces that aren't polar, each in its smallest cell, at chemical potentials midway between those of the film's equilibria with its two neighbouring solids. In rev-vdW-DF2's tests of this slab with Cl, CO and an adatom, a finer k-mesh than the energies' moved an energy of adsorption by up to 0.010 eV (0.7%), a wider cell (where the site was the same) by 0.01 eV (0.8%), and more held layers by 0.04 eV (3.3%), where the percentages are of those energies' mean size. By rev-vdW-DF2's static energies this ending would take up more Si even at the film's Si-poor limit, so a lone fragment here binds to a face that would probably be partly covered. The solid TiSi2 of a cycle's reactions is the usual form, against which this one's static energy is -0.015 eV an atom in rev-vdW-DF2. The film is taken to be this form of the crystal, though it may grow in another, or be amorphous.", "method": "Plane-wave PAW DFT in our DFT code. rev-vdW-DF2 made the structures and vibrations, from starts that learned potentials proposed, and r²SCAN+rVV10, optB88-vdW and RPBE are single points on those structures. optB88-vdW is close kin to rev-vdW-DF2, so their agreement shows little. RPBE has no dispersion, so it binds large fragments too weakly, to the slab and to each other. A star marks what is adsorbed. Energies are electronic, with no zero-point energy unless they say so. PET-MAD ran with D3 dispersion. The slab is Ti30Si60, with its lowest 50 atoms held, in a cell of 1.36 nm² by 25 Å, with a dipole correction. Its k-mesh is 2×2 shifted for structures and 3×3 for energies, which are extrapolated from a Gaussian smearing of 0.2 eV. Each energy had a search for lower electronic states. rev-vdW-DF2's also tested for a magnet, and the other methods have spin only where it found one. Each layer is the lowest that was found with every copy whole and touching the slab, and with no atom of the slab over about 1.8 Å from its site. It has to repeat with the cell, so an order that doesn't fit is missed. Copies may not come within bonding distance, of about 1.25 single bonds, except by metal, Si or B atoms, or as bare P. Nothing here tests a layer against breaking up, or against a compound of the film.", "known_errors": ["Against 9 binding energies of H, O and small molecules on Ru, Rh and Ir, derived from measurements, the mean absolute error was 0.33 eV (29% of the mean size) in rev-vdW-DF2, 0.49 (43%) in r²SCAN+rVV10, 0.33 (29%) in optB88-vdW and 0.29 (25%) in RPBE. In rev-vdW-DF2, all of them were too strong. RPBE's error is mostly that of NH₃ and two alkanes, which it binds too weakly or not at all. In rev-vdW-DF2, 7 differences between them of over 0.2 eV (0.61 on average) were 25% off, and 100% had the right sign. So rev-vdW-DF2 missed our pass mark (0.2 eV and 25%, with differences under 50% off and 85% right in sign). Trends between faces are barely tested. No measured case had a halogen, a precursor or a large ligand, or was on Mo or a compound.", "Against the 7 densest layers seen in vacuum on Ru and Rh, the mean absolute error was 0.10 of a layer (17% of the mean size) in rev-vdW-DF2, 0.14 (23%) in r²SCAN+rVV10, 0.10 (17%) in optB88-vdW and 0.08 (14%) in RPBE. Ours end where one more molecule binds by under 30 kT, partly at assumed temperatures, and Cl's and Br's were 56% and 31% too dense in rev-vdW-DF2, though slow sticking may limit the measured ones. Against 2 measured falls of binding with coverage on Ru, the mean absolute error was 0.18 eV (41% of the mean size) in rev-vdW-DF2, 0.15 (34%) in r²SCAN+rVV10, 0.18 (40%) in optB88-vdW and 0.07 (16%) in RPBE. So rev-vdW-DF2 met our pass mark (20% in the layers, and 0.2 eV and 50% in the falls). No measured case was of a large ligand, or on Mo or a compound.", "For 42 random fragments and faces, a search twice as long from another seed differed by 0.010 eV a copy on average over 216 counts (4% of their mean change with coverage), and 0.24 at worst, where no atom of the slab had moved by over 0.8 Å. Where one had, it was 0.037 eV a copy on average over 69 counts (11% of their mean change with coverage), and 0.23 at worst.", "In 54 random cases with no spin in the narrower cells, VASP's r²SCAN+rVV10 gave the changes in a copy's mean energy with coverage within 0.011 eV of this program's on average (2.4% of their mean size), and 0.05 eV at worst."], "search": "At each count the learned potential PET-MAD began 80 to 144 relaxations, of ordered and random arrangements and of changes to the lowest. Another learned potential also ranked the lowest, with short anneals. DFT relaxed up to 4 of each count, and a lower one may exist.", "reaction": "HF(g) + SiH4(g) → SiF* + 2.5 H2(g)", "how_to_read": "A further copy's energy is the mean for those added since the row before. Structures have z from the clean slab's highest atom. Only the last listed copy vibrates, with everything else still, and it needn't be a typical one.", "clean_face_in_rev-vdW-DF2": {"sides_Å": [[11.71, 0.0], [-1.65, 11.59]], "repeats_of_its_smallest_cell": 5, "work_function_eV": 4.95, "highest_atoms_Å": "Si 8.72 1.95 -2.32; Si 6.04 4.27 -2.32; Si 9.74 11.22 -2.32; Si 0.70 8.90 -2.32; Si 3.37 6.58 -2.32; Si 4.95 11.10 -1.83; Si 3.93 1.83 -1.83; Si 7.62 8.78 -1.83; Si 10.29 6.46 -1.83; Si 1.26 4.14 -1.83; Ti 3.24 9.13 -1.30; Ti 0.57 11.44 -1.30; Ti 5.91 6.81 -1.30; Ti 8.58 4.49 -1.31; Ti 11.25 2.17 -1.31; Ti 6.46 2.05 -1.03; Ti 3.79 4.37 -1.03; Ti 7.48 11.32 -1.03; Ti 10.16 9.00 -1.03; Ti 1.12 6.68 -1.03; Si 4.80 0.13 -0.28; Si 2.12 2.45 -0.28; Si 5.81 9.41 -0.28; Si 8.49 7.08 -0.28; Si -0.55 4.76 -0.28; Si 0.87 9.10 0.00; Si 9.91 11.42 0.00; Si 3.55 6.78 0.00; Si 6.22 4.46 0.00; Si 8.89 2.14 0.00"}, "layers": [{"copies": 1, "per_nm²": 0.7, "each_further_copy_eV": {"rev-vdW-DF2": -1.79, "r²SCAN+rVV10": -1.87, "optB88-vdW": -1.68, "RPBE": -1.37, "range": "0.50 eV, 30% of their mean size (0.19 eV without RPBE)", "signs": "agree"}, "in_rev-vdW-DF2": {"copies_by_their_bonds": {"Si to 4 Si and 2 Ti": 1}, "bonds_to_the_slab_Å": {"Si–Si": "2.48 to 2.85", "Si–Ti": "2.69"}, "mean_bader_charge_e": -0.24, "work_function_eV": 5.03, "largest_move_of_a_slab_atom_Å": 0.18, "the_last_copy's_wavenumbers_cm-1": "107 114 172 199 265 813", "structure_Å": "F 1.83 4.81 2.25; Si 1.74 4.70 0.64"}}, {"copies": 3, "per_nm²": 2.2, "each_further_copy_eV": {"rev-vdW-DF2": -1.71, "r²SCAN+rVV10": -1.74, "optB88-vdW": -1.6, "RPBE": -1.28, "range": "0.46 eV, 29% of their mean size (0.14 eV without RPBE)", "signs": "agree"}, "mean_of_all_copies_eV": {"rev-vdW-DF2": -1.73, "r²SCAN+rVV10": -1.79, "optB88-vdW": -1.63, "RPBE": -1.31}, "in_rev-vdW-DF2": {"copies_by_their_bonds": {"Si to 4 Si and 2 Ti": 3}, "bonds_to_the_slab_Å": {"Si–Si": "2.49 to 2.78", "Si–Ti": "2.65 to 2.68"}, "to_the_nearest_other_copy_Å": "3.70 to 6.99", "mean_bader_charge_e": -0.24, "work_function_eV": 5.31, "largest_move_of_a_slab_atom_Å": 0.18, "the_last_copy's_wavenumbers_cm-1": "110 117 161 197 267 812", "structure_Å": "F 4.50 2.61 2.26; Si 4.44 2.54 0.64; F -0.82 7.15 2.25; Si -0.88 7.08 0.63; F 7.29 0.18 2.26; Si 7.23 0.12 0.64"}}, {"copies": 5, "per_nm²": 3.7, "each_further_copy_eV": {"rev-vdW-DF2": -1.34, "r²SCAN+rVV10": -1.36, "optB88-vdW": -1.29, "RPBE": -0.92, "range": "0.44 eV, 36% of their mean size (0.07 eV without RPBE)", "signs": "agree"}, "mean_of_all_copies_eV": {"rev-vdW-DF2": -1.58, "r²SCAN+rVV10": -1.62, "optB88-vdW": -1.49, "RPBE": -1.16}, "in_rev-vdW-DF2": {"copies_by_their_bonds": {"Si to 2 Si and 1 Ti": 2, "Si to 4 Si and 2 Ti": 2, "Si to 2 Si and 2 Ti": 1}, "bonds_to_the_slab_Å": {"Si–Si": "2.37 to 2.82", "Si–Ti": "2.66 to 2.89"}, "to_the_nearest_other_copy_Å": "2.37 to 4.93", "contacts_of_bonding_length_between_copies": {"Si–Si": 2}, "mean_bader_charge_e": -0.2, "work_function_eV": 5.6, "largest_move_of_a_slab_atom_Å": 0.2, "the_last_copy_is_bonded": "Si to 2 Si and 1 Ti", "the_last_copy's_wavenumbers_cm-1": "114 132 203 231 302 797", "structure_Å": "F -0.05 2.18 2.59; Si 0.72 1.54 1.32; F -0.82 7.16 2.25; Si -0.91 7.07 0.64; F 4.63 3.25 2.38; Si 4.37 2.64 0.89; F 7.22 0.17 2.27; Si 7.20 0.14 0.66; F 3.36 -0.22 2.54; Si 2.93 0.67 1.24"}}, {"copies": 8, "per_nm²": 5.9, "mean_of_all_copies_eV": {"rev-vdW-DF2": -1.48, "r²SCAN+rVV10": -1.51, "optB88-vdW": -1.41, "RPBE": -1.01}, "in_rev-vdW-DF2": {"copies_by_their_bonds": {"Si to 3 Si and 2 Ti": 3, "Si to 2 Si and 1 Ti": 2, "Si to 3 Si and 1 Ti": 1, "Si to 1 Si and 2 Ti": 1, "Si to 2 Si and 2 Ti": 1}, "bonds_to_the_slab_Å": {"Si–Si": "2.34 to 2.90", "Si–Ti": "2.55 to 2.90"}, "to_the_nearest_other_copy_Å": "2.38 to 3.36", "contacts_of_bonding_length_between_copies": {"Si–Si": 4}, "mean_bader_charge_e": -0.2, "work_function_eV": 6.0, "largest_move_of_a_slab_atom_Å": 1.46, "the_last_copy_is_bonded": "Si to 2 Si and 1 Ti", "the_last_copy's_wavenumbers_cm-1": "89 104 210 242 304 830", "structure_Å": "F 2.82 0.54 2.49; Si 2.79 1.08 0.96; F 1.97 5.25 2.40; Si 1.98 5.04 0.80; F 8.36 9.51 2.23; Si 8.70 10.00 0.73; F -0.48 7.55 2.37; Si -0.87 7.08 0.87; F 5.21 2.71 2.33; Si 4.71 2.58 0.79; F 9.62 4.31 2.47; Si 9.22 5.24 1.20; F 10.68 1.27 2.34; Si 10.83 0.89 0.77; F 6.29 6.88 2.62; Si 7.06 6.24 1.36"}}, {"copies": 10, "per_nm²": 7.4, "mean_of_all_copies_eV": {"rev-vdW-DF2": -1.44, "r²SCAN+rVV10": -1.47, "optB88-vdW": -1.36, "RPBE": -0.95}, "in_rev-vdW-DF2": {"copies_by_their_bonds": {"Si to 2 Si and 1 Ti": 5, "Si to 1 Si and 2 Ti": 2, "Si to 3 Si and 2 Ti": 1, "Si to 2 Si and 2 Ti": 1, "Si to 4 Si and 2 Ti": 1}, "bonds_to_the_slab_Å": {"Si–Si": "2.36 to 2.91", "Si–Ti": "2.51 to 2.97"}, "to_the_nearest_other_copy_Å": "2.39 to 3.12", "contacts_of_bonding_length_between_copies": {"Si–Si": 7}, "mean_bader_charge_e": -0.17, "work_function_eV": 6.11, "largest_move_of_a_slab_atom_Å": 1.41, "the_last_copy_is_bonded": "Si to 2 Si and 1 Ti", "the_last_copy's_wavenumbers_cm-1": "91 106 214 244 301 837", "structure_Å": "F 2.96 0.56 2.61; Si 3.42 1.10 1.16; F 2.20 5.53 2.45; Si 2.06 5.09 0.89; F 8.27 9.38 2.14; Si 8.73 9.91 0.68; F -0.43 7.48 2.40; Si -0.75 7.05 0.86; F 4.61 3.78 2.63; Si 4.33 3.31 1.11; F 9.47 4.38 2.50; Si 9.14 5.30 1.20; F 0.41 2.82 2.65; Si 0.51 3.19 1.09; F 10.30 0.89 2.46; Si 10.58 0.81 0.87; F 7.25 0.27 2.29; Si 7.23 0.31 0.68; F 6.26 7.00 2.61; Si 6.99 6.35 1.33"}}, {"copies": 13, "per_nm²": 9.6, "mean_of_all_copies_eV": {"rev-vdW-DF2": -1.38, "r²SCAN+rVV10": -1.4, "optB88-vdW": -1.32, "RPBE": -0.87}, "in_rev-vdW-DF2": {"copies_by_their_bonds": {"Si to 2 Si and 1 Ti": 3, "Si to 1 Si and 2 Ti": 3, "no bond to the slab": 1, "Si to 2 Si and 2 Ti": 1, "Si to 3 Si and 2 Ti": 1, "Si to 3 Si and 1 Ti": 1, "Si to 1 Si and 1 Ti": 1, "Si to 4 Si and 1 Ti": 1, "Si to 2 Si": 1}, "bonds_to_the_slab_Å": {"Si–Si": "2.31 to 2.91", "Si–Ti": "2.51 to 2.87"}, "to_the_nearest_other_copy_Å": "2.34 to 2.89", "contacts_of_bonding_length_between_copies": {"Si–Si": 8}, "mean_bader_charge_e": -0.13, "work_function_eV": 6.42, "largest_move_of_a_slab_atom_Å": 1.47, "the_last_copy_is_bonded": "Si to 2 Si", "the_last_copy's_wavenumbers_cm-1": "89 140 194 229 391 852", "structure_Å": "F 8.84 6.38 4.10; Si 8.50 6.55 2.52; F 4.07 10.08 2.65; Si 4.34 10.35 1.09; F 2.48 8.02 2.43; Si 2.73 7.80 0.84; F 7.17 10.58 2.67; Si 7.62 10.16 1.17; F 2.00 4.84 2.22; Si 2.43 5.36 0.75; F 4.67 2.64 2.31; Si 4.74 2.58 0.70; F 9.27 3.51 2.29; Si 9.25 4.76 1.21; F 10.08 9.43 2.85; Si 9.30 8.58 1.67; F -0.02 7.08 2.46; Si -0.28 7.47 0.91; F 7.43 1.33 2.43; Si 7.32 0.79 0.91; F 2.93 -0.22 2.51; Si 2.37 0.38 1.12; F 0.02 2.45 2.68; Si 0.51 1.82 1.29; F 5.93 4.86 3.67; Si 6.28 5.67 2.33"}}, {"copies": 15, "per_nm²": 11.1, "mean_of_all_copies_eV": {"rev-vdW-DF2": -1.28, "r²SCAN+rVV10": -1.31, "optB88-vdW": -1.24, "RPBE": -0.75}, "in_rev-vdW-DF2": {"copies_by_their_bonds": {"Si to 2 Si and 1 Ti": 5, "Si to 3 Si and 2 Ti": 5, "Si to 1 Si": 5}, "bonds_to_the_slab_Å": {"Si–Si": "2.35 to 2.92", "Si–Ti": "2.53 to 2.85"}, "to_the_nearest_other_copy_Å": "2.33 to 2.76", "contacts_of_bonding_length_between_copies": {"Si–Si": 10}, "mean_bader_charge_e": -0.1, "work_function_eV": 6.2, "largest_move_of_a_slab_atom_Å": 0.24, "the_last_copy_is_bonded": "Si to 2 Si and 1 Ti", "the_last_copy's_wavenumbers_cm-1": "147 155 174 297 346 777", "structure_Å": "F 7.58 3.34 2.57; Si 8.41 4.30 1.55; F 2.00 5.00 2.25; Si 2.22 5.25 0.67; F -0.67 7.32 2.25; Si -0.45 7.57 0.67; F 2.18 2.52 3.43; Si 1.65 1.90 2.05; F 8.55 7.15 3.43; Si 8.02 6.54 2.05; F 2.24 7.98 2.57; Si 3.07 8.93 1.55; F 7.34 0.37 2.25; Si 7.56 0.62 0.67; F -0.43 10.29 2.57; Si 0.40 11.25 1.55; F 4.91 5.66 2.57; Si 5.74 6.62 1.55; F 4.67 2.69 2.25; Si 4.89 2.94 0.67; F 8.37 9.64 2.25; Si 8.58 9.89 0.67; F 3.21 11.79 3.43; Si 2.68 11.18 2.05; F 5.88 9.47 3.43; Si 5.35 8.86 2.05; F -0.49 4.84 3.43; Si -1.02 4.22 2.05; F 10.25 1.02 2.57; Si 11.09 1.98 1.55"}}, {"copies": 18, "per_nm²": 13.3, "each_further_copy_eV": {"rev-vdW-DF2": -0.39, "r²SCAN+rVV10": -0.4, "optB88-vdW": -0.28, "RPBE": 0.29, "range": "0.69 eV, 203% of their mean size (0.12 eV without RPBE)", "signs": "differ, but only by RPBE's"}, "mean_of_all_copies_eV": {"rev-vdW-DF2": -1.14, "r²SCAN+rVV10": -1.16, "optB88-vdW": -1.08, "RPBE": -0.58}, "in_rev-vdW-DF2": {"copies_by_their_bonds": {"Si to 1 Si": 5, "Si to 2 Si and 1 Ti": 3, "Si to 1 Si and 1 Ti": 2, "Si to 1 Si and 2 Ti": 2, "Si to 3 Si and 1 Ti": 2, "Si to 2 Si and 2 Ti": 2, "Si to 4 Si and 1 Ti": 1, "Si to 2 Si": 1}, "bonds_to_the_slab_Å": {"Si–Si": "2.27 to 2.90", "Si–Ti": "2.51 to 3.13"}, "to_the_nearest_other_copy_Å": "1.77 to 2.53", "contacts_of_bonding_length_between_copies": {"Si–Si": 22, "F–Si": 2}, "mean_bader_charge_e": -0.09, "work_function_eV": 6.52, "largest_move_of_a_slab_atom_Å": 0.48, "the_last_copy_is_bonded": "Si to 2 Si and 2 Ti", "the_last_copy's_wavenumbers_cm-1": "155 195 209 238 344 831", "structure_Å": "F 1.06 7.36 2.86; Si 0.48 6.48 1.60; F 5.36 0.81 2.93; Si 5.46 1.21 1.34; F 9.39 7.80 2.75; Si 10.06 7.55 1.29; F 3.43 5.90 2.58; Si 2.65 5.36 1.22; F 6.53 6.98 2.48; Si 6.54 7.69 1.02; F 1.88 3.34 3.86; Si 2.05 3.25 2.27; F 5.01 3.65 2.77; Si 4.09 3.12 1.14; F 7.30 -0.88 2.36; Si 7.85 0.26 1.24; F 8.32 10.19 2.44; Si 8.03 9.68 0.92; F -0.37 1.39 2.41; Si -0.10 2.57 1.29; F -0.94 4.52 3.95; Si -0.64 4.60 2.38; F 8.20 5.23 2.47; Si 9.21 5.06 1.01; F 6.62 4.68 4.11; Si 6.69 4.16 2.60; F 9.05 2.26 3.73; Si 8.09 2.20 2.43; F 1.89 9.76 3.74; Si 2.23 9.83 2.18; F 4.64 8.47 3.40; Si 4.30 8.76 1.85; F 2.38 0.97 2.63; Si 3.03 0.26 1.25; F -0.64 10.10 2.62; Si -0.55 10.24 1.02"}}], "denser_layers": "With 19 copies DFT's relaxations left no such layer: a copy broke up (4 starts). So the last row is where the search ended, and a real layer may saturate before or after it.", "lower_structures": ["In rev-vdW-DF2, with 18 in the cell, a start in which a copy broke up ended 1.77 eV a cell lower, so that layer is at best metastable."], "whether_the_methods_agree_on_further_copies": {"margin_eV": 0.05, "on_each_member's_sign": {"agree": 3, "disagree": 1}, "on_each_pair's_order": {"agree": 6, "disagree": 0}}, "doubts": ["Some of these results are doubtful; see the notes after them."], "notes_on_the_results": {"doubts": ["With 8, 10, 13 in the cell, atoms of the slab move by up to 1.5 Å, which the listed structures don't show. So those energies include a lifting of atoms or a rebuilding of the face, which wasn't searched for itself. They can lie several eV a cell above the lowest, so no further copy's energy is listed between such a row and the next."]}, "run_times": ["a search for a fragment's layers with the learned potential PET-MAD (130 atoms): 6,195 s on 16 vCPUs (Intel Xeon).", "anneals by molecular dynamics, and relaxations with a learned potential, and not DFT, 9 runs (92 to 128 atoms): 87 to 159 s each on one shared H100.", "relaxations with a learned potential, and not DFT, 9 runs (92 to 128 atoms): 1 to 4 s each on one shared H100.", "rev-vdW-DF2 relaxation of a slab in our DFT code, 36 runs (90 to 128 atoms): 52 to 729 s each on 16 vCPUs (AMD EPYC, Intel Xeon).", "rev-vdW-DF2 single point on a slab in our DFT code, with a search for lower electronic states, 10 runs (90 to 126 atoms): 31 to 488 s each on 16 vCPUs (AMD EPYC, Intel Xeon).", "r²SCAN+rVV10 single point on a slab in our DFT code, with a search for lower electronic states, 9 runs (90 to 126 atoms): 119 to 424 s each on 16 vCPUs (AMD EPYC, Intel Xeon).", "optB88-vdW single point on a slab in our DFT code, with a search for lower electronic states, 9 runs (90 to 126 atoms): 33 to 185 s each on 16 vCPUs (AMD EPYC, Intel Xeon).", "RPBE single point on a slab in our DFT code, with a search for lower electronic states, 9 runs (90 to 126 atoms): 36 to 85 s each on 16 vCPUs (AMD EPYC, Intel Xeon).", "rev-vdW-DF2 force constants of an adsorbate by finite differences in our DFT code, 8 runs (92 to 126 atoms): 157 to 783 s each on 16 vCPUs (AMD EPYC, Intel Xeon)."]}